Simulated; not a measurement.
{"formula": "Zr2PtAl", "space_group": "Amm2", "property": "plasma frequency and Fermi velocity", "method": {"name": "r²SCAN", "program": "The DFT code and BoltzTraP2 26.3.1", "known_error": "In our tests on 28 metals, its plasma frequencies missed the measured ones by 13% in the median and were mostly too high, most of all in the magnets Fe and FeSn, at 1.7 and 2.6 times the measured."}, "notes": ["BoltzTraP2 interpolated the bands from 430 irreducible k-points. The sums over the Fermi surface are at 300 K, without spin–orbit coupling. The plasma frequency is Drude's, unscreened. All electrons are taken to have one mean free path λ, which isn't calculated. Correlations that make electrons heavier are left out."], "structure": {"cell": {"a": 4.204, "b": 3.508, "c": 10.539}, "sites": [["Zr", "2a", 0, 0, 0], ["Zr", "2b", 0.5, 0, 0.3017], ["Pt", "2a", 0, 0, 0.7271], ["Al", "2b", 0.5, 0, 0.5756]], "relaxed_in": "r²SCAN", "starting_structure": "a calculated one from the Alexandria database"}, "values": {"plasma_frequency_eV": 3.67, "rms_fermi_velocity_1e5_m_per_s": 3.25, "resistivity_times_mean_free_path_1e-16_ohm_m2": 12.8, "lowest_plasma_frequency_eV": 2.97, "highest_plasma_frequency_eV": 4.49, "resistivity_times_mean_free_path_along_best_axis_1e-16_ohm_m2": 9.23, "resistivity_times_mean_free_path_along_worst_axis_1e-16_ohm_m2": 19.1}, "ground_state": {"method": "r²SCAN", "program": "dft", "energy_above_hull_meV_per_atom": 95, "magnetic_order": "none"}, "notes_on_the_results": {"notes": ["The plasma frequency is 4.49 eV along b, 3.38 along a and 2.97 along c, with a root mean square of 3.67. On their own k-mesh, these sums have 0.95 states per eV and atom at the Fermi level.", "The resistivity times λ is 9.23 × 10⁻¹⁶ Ω m² along b, 13.4 along a and 19.1 along c, with a harmonic mean of 12.8."]}, "run_times": {"this_property": ["r²SCAN single point with band energies, 3 runs (4 atoms, 576 k-points): from 9 s (bands at 192 k-points) to 39 s (bands at 320 k-points) on 4 vCPUs, summing to 61 s.", "BoltzTraP2, band interpolation and Boltzmann transport, 2 runs (4 atoms, 4 bands): 4 s (192 irreducible k-points) and 5 s (430 irreducible k-points) on 4 vCPUs (AMD EPYC).", "Together these used 4.7 vCPU-minutes."]}}